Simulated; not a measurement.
{"material": "amorphous SiO₂/largely crystalline HfO₂ with an oxide layer of 75% B and 25% Sn", "family": "dipole layers between amorphous silica and largely crystalline hafnia", "design": {"dopant": "Sn", "codopant": "B", "share": 75}, "added_cations_1e14_per_cm2": {"B": 5.44, "Sn": 1.81}, "method": "Learned potentials made this structure. NEP89 quenched the two films, and PET-MAD relaxed them, and then, with every mass set to 25 u, melted the middle of the stack at 5000 K, held it at 3200 K for 4.5 ps, cooled it to 1400 K in 9 ps and then to 100 K, and relaxed it. r²SCAN at 500 eV (PAW, Γ point, dipole correction) then relaxed it for up to 12 steps, towards 0.12 eV/Å. Atoms tagged 0 stayed where the potentials put them, and those tagged 2 moved as one body. The undoped stacks' and crystalline oxides' values were calculated beforehand in the DFT code, with the same PAW files. A threshold shift is the vacuum step of a blank, which is the same stack with a layer of HfO₂, less this stack's.", "check_against_measurements": "This method missed its check: for six elements, differences between mean shifts were 0.32 V off, where 0.25 was allowed and predicting no change gives 0.44. That supports a large change's direction, and not its size. The other quantities are unchecked. No measured shift was compared for B. No measured shift was compared for Sn.", "limits": "There is no silicon channel, gate metal or fixed charge, and the layer was put at the interface by hand. The potentials have no explicit long-range electrostatics. PET-MAD's energies favour large dipoles more than r²SCAN's do, so it probably exaggerates differences between layers. The slab's free faces can set its gap. The melt's height is fixed by an assumed volume for each oxide, which the added thickness mostly repeats.", "note": "This is one small glass. Its step scatters from glass to glass by 0.6 to 1.2 V, depending on the layer, so only the mean of many is a prediction. A state's shares are as the DFT code divides it among the atoms, and another division would give other shares.", "zero_of_the_shifts": "The blank only adds HfO₂ to HfO₂, which should shift nothing, yet its vacuum step lies 0.26 ± 0.05 V from that of the stack with no layer, for an unknown cause. So the zero of these shifts is unsure by about that much, and those from the blank were mostly more negative than the measured ones. This layer's mean shift is negative from the blank and positive from the stack with no layer, so the calculation doesn't show which way it moves a threshold.", "threshold_shift_of_all_cells_V": {"mean": -0.013, "standard_error": 0.08, "cells": 111, "mean_from_the_stack_with_no_layer": 0.24}, "r2SCAN": {"vacuum_step_hafnia_less_silica_eV": 0.008, "slab_gap_eV": 2.169, "highest_filled_state_shares": {"O": 0.95, "Si": 0.0, "Hf": 0.05, "B": 0.0, "Sn": 0.0}, "lowest_empty_state_shares": {"O": 0.55, "Si": 0.04, "Hf": 0.02, "B": 0.02, "Sn": 0.38}, "threshold_shift_V": -1.626, "largest_force_left_eV_per_angstrom": 0.097, "dopants": {"B": {"effective_coordination_number": 2.93, "oxygen_bond_angstrom": 1.373, "share_of_its_oxygens_on_Si": 0.39, "share_of_its_oxygens_on_Hf": 0.56}, "Sn": {"effective_coordination_number": 4.15, "oxygen_bond_angstrom": 1.972, "share_of_its_oxygens_on_Si": 0.33, "share_of_its_oxygens_on_Hf": 0.44}}, "Si_O_Si_bridges": 42, "oxygens_on_one_Si": 12, "O_O_bonds": 0}, "structure_from_the_learned_potentials": {"cell_angstrom": [10.5, 10.5, 29.0], "elements": "O O O O O O Si Si O Si Si O Si Si O O O Si O O O O O Si O Si O O O O O O Si O O Si Si Si O Si O O O O Si O O O Si O O Si Si Si O Si O O O Si O Si O O O Si O O O Si O O O Hf O Hf O O Hf O O O O O Hf Hf O O O O O O Hf O Hf O O O O Hf O O O O O O Hf Hf Hf Hf O O Hf O O O Hf Hf O O O Hf O O O Hf Hf Hf O Hf O O O Hf Hf O O Hf O O O O O Hf O B O O Sn Sn O B O O B O B B O O O O O O B", "tags": "010010110101110000001111100001100101110110010101000011100010001111111111211221122212122212112112111122211112121122222122212122222121121112112111111111111111111111111", "positions_angstrom": [[6.141, 8.973, 7.476], [7.757, 3.188, 10.881], [9.391, 1.949, 9.236], [10.166, 5.298, 6.43], [0.761, 7.61, 9.974], [6.963, 2.756, 8.589], [8.321, 3.178, 9.346], [1.569, 9.448, 12.487], [1.742, 6.793, 5.658], [3.919, 8.856, 10.676], [8.683, 5.002, 7.036], [8.984, 0.336, 11.288], [7.572, 4.865, 13.463], [3.425, 5.58, 14.613], [5.403, 3.307, 6.631], [3.148, 7.397, 7.835], [1.824, 9.548, 8.159], [3.17, 6.574, 6.43], [3.683, 3.306, 8.609], [4.172, 9.455, 9.226], [4.79, 9.732, 11.69], [7.595, 4.95, 15.133], [8.954, 7.414, 11.268], [3.642, 2.998, 10.246], [6.674, 7.102, 10.298], [0.199, 6.823, 6.181], [8.494, 9.266, 6.752], [4.538, 7.1, 5.702], [6.724, 8.22, 5.181], [2.504, 1.872, 10.612], [0.292, 2.956, 11.733], [7.877, 6.436, 6.815], [0.592, 8.653, 8.746], [4.135, 7.256, 10.418], [10.077, 9.801, 9.23], [9.044, 0.414, 9.701], [0.042, 7.225, 11.361], [5.944, 10.102, 12.719], [7.638, 0.006, 8.991], [7.424, 7.454, 11.726], [5.519, 10.369, 14.21], [3.407, 5.007, 6.682], [8.854, 4.558, 8.61], [0.44, 5.69, 11.696], [5.357, 8.448, 6.12], [7.158, 6.303, 12.85], [4.016, 9.436, 6.462], [2.387, 2.307, 13.258], [8.147, 7.855, 5.97], [7.968, 3.675, 6.351], [6.979, 1.038, 6.643], [7.304, 10.127, 7.464], [1.536, 1.91, 11.925], [5.347, 6.236, 9.953], [5.085, 2.518, 10.878], [4.506, 4.257, 7.598], [0.11, 7.644, 7.583], [5.345, 5.358, 8.511], [7.04, 8.918, 12.361], [3.329, 9.028, 7.91], [9.567, 7.525, 5.202], [6.842, 2.643, 6.979], [6.499, 3.701, 13.006], [6.345, 2.601, 15.719], [2.433, 9.182, 11.164], [6.459, 2.666, 11.733], [3.119, 4.246, 11.222], [2.409, 9.502, 13.828], [9.057, 4.494, 13.001], [0.083, 4.371, 12.552], [0.488, 8.261, 12.53], [0.867, 0.451, 12.289], [10.367, 3.527, 23.817], [2.284, 10.145, 15.651], [6.202, 6.167, 17.722], [10.365, 10.218, 22.292], [5.115, 9.099, 22.004], [1.415, 7.806, 19.456], [5.34, 6.233, 19.655], [5.115, 6.377, 21.805], [5.116, 3.848, 21.995], [6.863, 3.528, 23.814], [6.812, 8.968, 17.876], [8.615, 9.103, 21.999], [5.105, 2.237, 19.539], [6.865, 4.966, 22.285], [10.368, 6.334, 23.757], [10.363, 1.084, 23.769], [6.952, 5.006, 20.146], [1.614, 9.098, 22.0], [10.277, 5.033, 20.115], [3.145, 2.511, 19.734], [1.614, 7.625, 23.389], [8.179, 4.394, 17.323], [2.684, 8.928, 18.595], [8.616, 3.853, 22.003], [7.123, 10.13, 19.983], [3.472, 5.36, 20.155], [9.914, 5.247, 15.788], [5.993, 4.476, 16.654], [5.123, 1.127, 21.808], [8.615, 6.38, 21.802], [3.362, 8.774, 23.819], [7.392, 2.414, 19.563], [1.81, 8.484, 16.772], [3.39, 1.265, 15.754], [5.425, 7.758, 16.733], [1.615, 2.379, 23.393], [8.783, 0.846, 19.596], [5.114, 7.627, 23.392], [10.073, 2.454, 19.366], [6.441, 7.868, 19.96], [10.367, 4.964, 22.286], [3.366, 6.331, 23.761], [1.62, 6.375, 21.803], [10.363, 8.775, 23.816], [3.365, 10.212, 22.291], [8.348, 9.185, 16.158], [6.864, 6.334, 23.76], [6.866, 8.776, 23.817], [8.616, 1.132, 21.808], [1.562, 1.355, 19.776], [1.617, 3.846, 21.999], [8.997, 9.566, 14.275], [3.366, 3.525, 23.816], [3.366, 4.964, 22.286], [8.614, 7.63, 23.387], [5.117, 2.38, 23.39], [3.368, 1.083, 23.76], [8.615, 4.038, 19.396], [1.611, 1.126, 21.811], [2.181, 6.523, 14.925], [6.836, 8.113, 15.48], [6.865, 10.218, 22.293], [5.181, 0.669, 16.16], [10.446, 10.486, 20.255], [5.198, 3.785, 18.268], [8.616, 2.38, 23.394], [3.186, 3.961, 14.786], [1.502, 5.589, 17.718], [6.87, 1.085, 23.768], [3.844, 5.718, 13.022], [0.382, 0.318, 15.874], [1.584, 5.886, 19.624], [8.371, 2.1, 14.393], [2.21, 3.456, 13.98], [9.425, 0.067, 17.739], [4.174, 7.596, 18.537], [8.815, 0.582, 13.169], [0.76, 6.726, 16.325], [2.99, 10.31, 20.047], [0.187, 0.25, 17.211], [1.079, 4.214, 13.814], [4.717, 5.87, 15.617], [4.039, 5.07, 11.847], [9.661, 7.834, 16.574], [6.782, 8.968, 19.281], [8.7, 4.9, 16.104], [1.389, 0.318, 17.97], [6.722, 1.087, 12.301], [4.171, 9.4, 16.544], [5.234, 5.157, 11.156], [7.397, 0.604, 16.023], [5.163, 0.971, 18.136], [7.444, 1.796, 15.377]]}, "structure_after_r2SCAN": {"cell_angstrom": [10.5, 10.5, 29.0], "elements": "O O O O O O Si Si O Si Si O Si Si O O O Si O O O O O Si O Si O O O O O O Si O O Si Si Si O Si O O O O Si O O O Si O O Si Si Si O Si O O O Si O Si O O O Si O O O Si O O O Hf O Hf O O Hf O O O O O Hf Hf O O O O O O Hf O Hf O O O O Hf O O O O O O Hf Hf Hf Hf O O Hf O O O Hf Hf O O O Hf O O O Hf Hf Hf O Hf O O O Hf Hf O O Hf O O O O O Hf O B O O Sn Sn O B O O B O B B O O O O O O B", "tags": "010010110101110000001111100001100101110110010101000011100010001111111111211221122212122212112112111122211112121122222122212122222121121112112111111111111111111111111", "positions_angstrom": [[6.141, 8.973, 7.476], [7.79, 3.171, 10.868], [9.391, 1.949, 9.236], [10.166, 5.298, 6.43], [0.854, 7.594, 9.941], [6.963, 2.756, 8.589], [8.325, 3.173, 9.345], [1.75, 9.239, 12.512], [1.742, 6.793, 5.658], [4.05, 8.812, 10.67], [8.683, 5.002, 7.036], [9.009, 0.386, 11.302], [7.751, 4.726, 13.394], [3.667, 5.352, 14.571], [5.403, 3.307, 6.631], [3.148, 7.397, 7.835], [1.824, 9.548, 8.159], [3.17, 6.574, 6.43], [3.683, 3.306, 8.609], [4.172, 9.455, 9.226], [4.929, 9.649, 11.682], [7.87, 4.762, 15.055], [9.127, 7.288, 11.256], [3.73, 2.904, 10.227], [6.848, 6.958, 10.253], [0.199, 6.823, 6.181], [8.494, 9.266, 6.752], [4.538, 7.1, 5.702], [6.724, 8.22, 5.181], [2.618, 1.73, 10.575], [0.419, 2.761, 11.704], [7.877, 6.436, 6.815], [0.592, 8.653, 8.746], [4.296, 7.226, 10.408], [10.077, 9.801, 9.23], [9.046, 0.415, 9.716], [0.203, 7.07, 11.316], [6.151, 10.003, 12.657], [7.638, 0.006, 8.991], [7.588, 7.326, 11.687], [5.77, 10.114, 14.181], [3.407, 5.007, 6.682], [8.854, 4.558, 8.61], [0.599, 5.515, 11.543], [5.357, 8.448, 6.12], [7.322, 6.165, 12.796], [4.016, 9.436, 6.462], [2.5, 2.088, 13.236], [8.147, 7.855, 5.97], [7.968, 3.675, 6.351], [6.979, 1.038, 6.643], [7.304, 10.127, 7.464], [1.67, 1.737, 11.89], [5.467, 6.178, 9.95], [5.171, 2.443, 10.83], [4.506, 4.257, 7.598], [0.11, 7.644, 7.583], [5.345, 5.358, 8.511], [7.197, 8.795, 12.241], [3.329, 9.028, 7.91], [9.567, 7.525, 5.202], [6.842, 2.643, 6.979], [6.624, 3.592, 13.005], [6.686, 2.345, 15.615], [2.551, 9.112, 11.145], [6.538, 2.547, 11.731], [3.226, 4.117, 11.245], [2.647, 9.364, 13.79], [9.232, 4.368, 12.898], [0.252, 4.225, 12.456], [0.727, 8.009, 12.538], [0.957, 0.26, 12.315], [10.824, 3.129, 23.604], [2.624, 10.0, 15.637], [6.646, 5.902, 17.5], [10.822, 9.82, 22.079], [5.573, 8.701, 21.792], [1.786, 7.412, 19.268], [5.76, 5.808, 19.443], [5.572, 5.979, 21.592], [5.573, 3.45, 21.782], [7.321, 3.13, 23.602], [7.134, 8.693, 17.672], [9.072, 8.705, 21.786], [5.547, 1.975, 19.506], [7.322, 4.568, 22.072], [10.825, 5.936, 23.544], [10.82, 0.686, 23.556], [7.408, 4.653, 19.953], [2.072, 8.7, 21.787], [10.74, 4.64, 19.904], [3.582, 2.156, 19.625], [2.072, 7.227, 23.176], [8.522, 4.045, 17.179], [3.072, 8.524, 18.414], [9.074, 3.454, 21.79], [7.57, 9.743, 19.792], [3.901, 4.968, 19.96], [10.207, 5.012, 15.677], [6.308, 4.184, 16.554], [5.58, 0.728, 21.595], [9.073, 5.982, 21.59], [3.82, 8.376, 23.606], [7.83, 2.063, 19.442], [2.086, 8.254, 16.628], [3.801, 1.066, 15.72], [5.757, 7.455, 16.577], [2.073, 1.98, 23.181], [9.211, 0.486, 19.428], [5.572, 7.229, 23.179], [10.5, 2.081, 19.167], [6.812, 7.502, 19.711], [10.825, 4.566, 22.073], [3.823, 5.933, 23.548], [2.077, 5.977, 21.59], [10.821, 8.377, 23.603], [3.822, 9.814, 22.078], [8.635, 8.897, 15.994], [7.322, 5.936, 23.547], [7.323, 8.378, 23.605], [9.074, 0.734, 21.595], [1.987, 1.004, 19.57], [2.074, 3.447, 21.786], [9.299, 9.268, 14.109], [3.824, 3.127, 23.603], [3.824, 4.566, 22.073], [9.072, 7.232, 23.174], [5.574, 1.982, 23.177], [3.825, 0.685, 23.547], [9.055, 3.673, 19.233], [2.069, 0.727, 21.598], [2.446, 6.331, 14.818], [7.118, 7.857, 15.281], [7.323, 9.82, 22.08], [5.559, 0.377, 16.122], [10.894, 10.119, 20.032], [5.609, 3.615, 18.261], [9.073, 1.982, 23.181], [3.368, 3.744, 14.706], [1.9, 5.263, 17.5], [7.327, 0.687, 23.555], [4.09, 5.554, 13.002], [0.684, 0.202, 15.616], [2.024, 5.506, 19.431], [8.688, 1.907, 14.254], [2.376, 3.284, 13.904], [9.767, -0.211, 17.51], [4.517, 7.166, 18.35], [9.393, 0.401, 13.183], [1.057, 6.478, 16.234], [3.386, 9.939, 19.79], [0.491, 0.064, 16.961], [1.291, 4.088, 13.679], [4.98, 5.581, 15.548], [4.19, 4.927, 11.821], [9.948, 7.563, 16.415], [7.164, 8.619, 19.082], [9.002, 4.636, 15.996], [1.719, 0.118, 17.683], [6.737, 1.012, 12.251], [4.477, 9.145, 16.529], [5.341, 5.044, 11.081], [7.757, 0.35, 15.849], [5.64, 0.756, 18.071], [7.772, 1.557, 15.238]]}, "run_times": ["melt and quench of 2 cells with the learned potential PET-MAD, 64 runs (165 atoms): 3,891 to 7,274 s each on 4 vCPUs (AMD EPYC).", "r²SCAN relaxation, 127 runs (165 atoms): 132 to 909 s each on 16 vCPUs (AMD EPYC, Intel Xeon).", "HSE06 single point, 4 runs (165 atoms): 714 to 772 s each on 16 vCPUs (Intel Xeon)."]}